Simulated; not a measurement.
{"formula": "Fe2Co2NiIrGa2", "space_group": "P-4m2", "property": "magnetic ground state among collinear orders", "method": {"name": "r²SCAN", "program": "dft", "known_error": "On metals of V to Ni other than oxides and halides in our tests, it told rightly whether a magnet has a net moment or is an antiferromagnet in 82 of 96, made strong magnets' net moments 14% too large on average, and gave moments to 13 of 22 that have no magnetic order. Its competing phases and elements may have used any of our builds. Put on one zero, their energies agreed within 0.13 meV per atom in nine of ten, but about one magnetic run in fifty ended in another state."}, "notes": ["The moments are spins alone, and a site's is that within a sphere whose radius is about 0.4 of its atom's shortest bond.", "A label such as Co1 counts that element's sites, in the structure's order.", "The values with spin–orbit coupling rest on a further run, with no atom moved and the spins started along c. All the others leave it out.", "Moments that are too large can reverse the polarisation's sign, as they do in iron.", "r²SCAN puts the magnetic metals Cr, Fe and Co too low in energy beside many of their compounds, so one that has been made can seem unstable, most of all where that element is among its competing phases.", "In our tests r²SCAN made most magnetic metals' net moments too large, a few by over half. A weak moment can be several times too large, and even a large one may not be real."], "caution": "Some of these results are doubtful; see the notes after them.", "values": {"magnetic_order": "ferromagnetic", "kind_of_order_is_decided_in_this_method": true, "net_moment_μB_per_formula_unit": 10.57, "magnetisation_T": 1.25, "site_moments_μB": {"Fe": 3.18, "Co1": 1.67, "Co2": 1.78, "Ni": 0.67, "Ir": 0.49}, "spin_polarisation_at_fermi_level_percent": -11, "with_spin_orbit": {"sizes_of_spin_moments_μB": {"Fe": 3.18, "Co": 1.73, "Ni": 0.69, "Ir": 0.48}, "net_spin_moment_μB_per_formula_unit": 10.59}, "without_it_on_the_same_k_points": {"sizes_of_spin_moments_μB": {"Fe": 3.18, "Co": 1.73, "Ni": 0.69, "Ir": 0.5}, "net_spin_moment_μB_per_formula_unit": 10.62}, "list_of_orders": [{"order": "parallel spins", "energy_meV_per_magnetic_atom": 0}, {"order": "spins opposed in half of the Co1–Fe pairs at 2.50 Å, none of the Co2–Fe pairs at 2.54 Å and 1/3 of the Fe–Fe pairs at 5.82 Å", "energy_meV_per_magnetic_atom": 91}, {"order": "spins opposed in 1/4 of the Co1–Fe pairs at 2.50 Å, 1/4 of the Co2–Fe pairs at 2.54 Å and 2/3 of the Fe–Fe pairs at 5.82 Å", "energy_meV_per_magnetic_atom": 119}, {"order": "spins opposed in all of the Co1–Fe pairs at 2.50 Å, half of the Co2–Fe pairs at 2.54 Å and 1/3 of the Fe–Fe pairs at 5.82 Å (1.1 to 1.5 μB on Co)", "energy_meV_per_magnetic_atom": 243}]}, "structure": {"cell": {"a": 4.11, "c": 5.825}, "sites": [["Fe", "2g", 0, 0.5, 0.243], ["Co", "1a", 0, 0, 0], ["Co", "1c", 0.5, 0.5, 0.5], ["Ni", "1b", 0.5, 0.5, 0], ["Ir", "1d", 0, 0, 0.5], ["Ga", "2g", 0, 0.5, 0.7601]], "relaxed_in": "r²SCAN", "starting_structure": "a calculated one from the Open Quantum Materials Database"}, "ground_state": {"method": "r²SCAN", "program": "dft", "energy_above_hull_meV_per_atom": 36}, "notes_on_the_results": {"notes": ["By their coarse meshes of k-points, the list's energies can be several meV off.", "The polarisation is averaged over about 0.1 eV, and is negative since it favours the minority spin.", "This is the lowest state found from 13 collinear starts. The list's distances and energies, per Fe or Co or Ni atom, are from rougher runs with fewer k-points, on the structure relaxed from parallel spins. With the two compared states relaxed and with the full k-points, the best other state lies 85 meV per Fe or Co or Ni atom higher. The best other state turns over less often than the simplest orders do, as with two layers up and two down, or unevenly, as with one spin in four. None of those simplest orders was found below the state without moments. Against parallel spins, that lies at +1008 meV per Fe or Co or Ni atom in the rougher runs. The list leaves out further states, from +182 up."]}}